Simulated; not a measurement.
{"formula": "Na2Ba6Ru2V2O17", "space_group": "P6_3/mmc", "property": "Bader charges", "method": {"name": "r²SCAN, with Bader's analysis of the density", "program": "our DFT code", "known_error": "In our tests on over 100 crystals, our DFT code's and VASP's mean charges of an element differed by 0.01 e in the median, and by about 0.3 e at most, in perchlorates, where our DFT code's match a calculation with all the electrons."}, "notes": ["Sites are numbered by element in the order of the structure's list, and are given only where an element's atoms differ by 0.05 e or more.", "A Bader charge is not an oxidation state: in a salt it's usually smaller, and in an alloy it also counts how the atoms share the space.", "Our own script averages the atoms' charges, and gives any maximum of the density on a bond between two like atoms of a non-metal or metalloid to those atoms.", "The remaining notes are on the crystal's structure and ground state.", "r²SCAN can choose the wrong magnetic order, or give one to a crystal that really has none."], "caution": "The crystal's structure or ground state is in some doubt; see the notes after the results.", "structure": {"cell": {"a": 5.848, "c": 29.7}, "sites": [["Na", "4e", 0, 0, 0.1244], ["Ba", "2a", 0, 0, 0], ["Ba", "2b", 0, 0, 0.25], ["Ba", "4f", "1/3", "2/3", 0.0929], ["Ba", "4f", "1/3", "2/3", 0.6793], ["Ru", "4f", "1/3", "2/3", 0.2047], ["V", "4f", "1/3", "2/3", 0.5524], ["O", "4f", "1/3", "2/3", 0.0046], ["O", "6h", 0.4874, 0.9748, 0.25], ["O", "12k", 0.1753, 0.3506, 0.5731], ["O", "12k", 0.1776, 0.3552, 0.1704]], "relaxed_in": "r²SCAN", "starting_structure": "a calculated one from the Materials Project"}, "values": {"mean_charges_e": {"Na": 0.88, "Ba": 1.62, "Ru": 2.01, "V": 2.21, "O": -1.17}, "charges_of_unlike_sites_e": {"Ba1": 1.66, "Ba2": 1.62, "Ba3": 1.61, "Ba4": 1.61, "O1": -1.15, "O2": -1.2, "O3": -1.19, "O4": -1.14}, "mean_basin_volumes_Å3": {"Na": 7.3, "Ba": 23.5, "Ru": 9.6, "V": 7.3, "O": 14.7}}, "ground_state": {"method": "r²SCAN", "program": "our DFT code", "energy_above_hull_meV_per_atom": 0, "magnetic_order": "antiferromagnetic"}, "notes_on_the_results": {"notes": ["The remaining notes are on the crystal's structure and ground state.", "Without a U, the gap in r²SCAN of a compound with moments on an open d shell can be several times too narrow.", "The ground state leaves out spin–orbit coupling, which is strong on Ru, and can change or remove the moments, and with them the order and any gap."]}, "run_times": {"this_property": ["Our DFT code, r²SCAN single point with Bader charges (116 atoms, 24 k-points, spin-polarised): 7.1 min on 16 vCPUs (AMD EPYC)."]}}